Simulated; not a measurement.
{"formula": "Ca3InSb3", "space_group": "Pnma", "property": "relaxed structure and formation energy", "method": {"name": "r²SCAN+rVV10", "program": "dft"}, "notes": ["A learned potential took the relaxation's first steps, and DFT finished it. No distortion of lower symmetry was looked for, except any that an order of spins or orbitals brings, so the crystal may be unstable against one.", "The values with spin–orbit coupling rest on a further run, with no atom moved. All the others leave it out.", "The hull is built from a list of measured and predicted phases of these elements, in the same method. Most of those were relaxed by a learned potential and then loosely by DFT, which in a few left the potential's cell as it was.", "A label such as Ca1 counts that element's sites, in the structure's order.", "The formation energy is relative to fcc Ca, fcc In and rhombohedral Sb.", "Our list of phases has no other structure of this formula, so none was compared.", "Its band edges weren't searched for again with spin–orbit coupling, so its gap with that may be too wide. Its two gaps alone don't show whether spin–orbit coupling has inverted the bands.", "With spin–orbit coupling a gap in r²SCAN+rVV10 is usually too narrow, unless the bands are inverted, so it needn't be nearer the real one than the gap without."], "caution": "Some of these results are doubtful; see the notes after them.", "structure": {"cell": {"a": 13.027, "b": 4.551, "c": 14.408}, "sites": [["Ca", "4c", 0.0558, 0.25, 0.1129], ["Ca", "4c", 0.2713, 0.25, 0.2817], ["Ca", "4c", 0.3447, 0.25, 0.0012], ["In", "4c", 0.0629, 0.25, 0.7009], ["Sb", "4c", 0.0487, 0.25, 0.3614], ["Sb", "4c", 0.115, 0.25, 0.8946], ["Sb", "4c", 0.2644, 0.25, 0.6204]], "relaxed_in": "r²SCAN+rVV10", "before_relaxation": {"source": "a guess, made by putting other elements into another crystal's structure, and relaxing or resizing it with learned potentials", "space_group": "Pnma", "cell": {"a": 13.096, "b": 4.564, "c": 14.451}, "sites": [["Ca", "4c", 0.0567, 0.25, 0.113], ["Ca", "4c", 0.2725, 0.25, 0.282], ["Ca", "4c", 0.3443, 0.25, 0.0026], ["In", "4c", 0.0613, 0.25, 0.7001], ["Sb", "4c", 0.0498, 0.25, 0.3622], ["Sb", "4c", 0.1142, 0.25, 0.8943], ["Sb", "4c", 0.2642, 0.25, 0.6216]]}}, "values": {"formation_energy_eV_per_atom": -1.002, "energy_above_hull_meV_per_atom": 0, "cohesive_energy_eV_per_atom": 3.53, "band_gap_eV": 0.43, "gap_is_direct": true, "least_direct_gap_eV": 0.43, "density_g_per_cm3": 4.67, "volume_Å3_per_atom": 30.51, "magnetic_order": "none", "formation_energy_with_spin_orbit_eV_per_atom": -1.004, "band_gap_with_spin_orbit_eV": 0.26, "least_direct_gap_with_spin_orbit_eV": 0.26, "dimensions_of_bonding": 3, "is_polar": false, "nearest_neighbours_Å": {"In–Sb": 2.85, "Ca–Sb": 3.12}, "neighbours": {"Ca1": "6 Sb at 3.18 to 3.58 Å, 1 Ca at 3.71 Å and 2 In at 3.84 Å", "Ca2": "5 Sb (1 at 3.12, 2 at 3.16 and 2 at 3.29 Å), 2 In at 3.35 Å and 1 Ca at 3.71 Å", "Ca3": "6 Sb at 3.19 to 3.36 Å", "In": "4 Sb (2 at 2.85 and 2 at 2.87 Å) and 6 Ca (2 at 3.35, 2 at 3.84 and 2 at 3.86 Å)", "Sb1": "2 In at 2.85 Å and 5 Ca at 3.12 to 3.58 Å [1 more Ca at 4.16 Å]", "Sb2 and Sb3": "1 In at 2.87 Å and 6 Ca at 3.16 to 3.36 Å"}, "lowest_mixture_of_other_formulas": [{"formula": "Ca5In2Sb6", "space_group": "Pbam", "share_of_atoms": 0.464, "formation_energy_eV_per_atom": -0.935, "structure_is_from": "the Materials Project"}, {"formula": "Ca11InSb9", "space_group": "Iba2", "share_of_atoms": 0.375, "formation_energy_eV_per_atom": -1.172, "structure_is_from": "the Materials Project"}, {"formula": "CaInSb", "space_group": "Cmcm", "share_of_atoms": 0.161, "formation_energy_eV_per_atom": -0.79, "structure_is_from": "Alexandria"}], "energy_above_that_mixture_meV_per_atom": -2}, "notes_on_the_results": {"notes": ["With a gap as narrow as this crystal's, r²SCAN+rVV10 can put the wrong valley lowest, as it does in Ge.", "The relaxed crystal is itself among the listed phases, one built by analogy with a form of Ca₃AlSb₃.", "No moments survive from a start with parallel spins.", "The band gap is direct, at Γ.", "In r²SCAN+rVV10, a gap as narrow as this crystal's is often half the real one, or less."], "on_the_method": {"known_error": "On compounds with a large volume per atom in our tests, it missed measured formation enthalpies by 0.06 eV per atom and volumes by 1.7% on average. Its competing phases and elements may have used any of our builds. Put on one zero, their energies agreed within 0.13 meV per atom in nine of ten, but about one magnetic run in fifty ended in another state."}}, "run_times": {"relaxation_and_ground_state": ["The learned potential PET-MAD, first guess at the structure, which DFT may not use (28 atoms): 13 s on 4 vCPUs (AMD EPYC).", "r²SCAN+rVV10 single point, 2 runs (28 atoms): 13 s (12 k-points, spin-polarised) and 18 s (60 k-points) on 16 vCPUs (AMD EPYC).", "r²SCAN+rVV10 single point (28 atoms, 20 k-points): 37 s on 4 vCPUs (AMD EPYC).", "r²SCAN+rVV10 relaxation (28 atoms, 24 k-points, 5 steps): 22 s on 16 vCPUs (AMD EPYC).", "r²SCAN+rVV10 single point with band energies, 2 runs (28 atoms, 32 k-points): 18 s (bands at 4 k-points) and 49 s (bands at 66 k-points) on 16 vCPUs (AMD EPYC).", "r²SCAN+rVV10+SOC single point with band energies (28 atoms, 20 k-points, bands at 11 k-points): 34 s on 16 vCPUs (AMD EPYC).", "Together these used 44 vCPU-minutes."]}}